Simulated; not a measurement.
{"formula": "C13H7Cl2N2O2", "space_group": "P-1", "property": "magnetic ground state among collinear orders", "method": {"name": "r²SCAN+rVV10", "program": "dft", "known_error": "On insulators without a U in our tests, it told rightly whether a magnet has a net moment or is an antiferromagnet in 124 of 135, missed measured ordered moments by 0.4 μB on average, and gave an order to 9 of 22 that really have none. Its competing phases and elements may have used any of our builds. Put on one zero, their energies agreed within 0.13 meV per atom in nine of ten, but about one magnetic run in fifty ended in another state."}, "notes": ["The moments are spins alone, and a site's is that within a sphere whose radius is about 0.4 of its atom's shortest bond.", "A label such as C5 counts that element's sites, in the structure's order."], "caution": "Some of these results are doubtful; see the notes after them.", "values": {"magnetic_order": "antiferromagnetic", "kind_of_order_is_decided_in_this_method": true, "net_moment_μB_per_formula_unit": 0.0, "site_moments_μB": {"C5": [0.05, -0.05], "O1": [0.18, -0.18], "O2": [0.18, -0.18], "N1": [0.09, -0.09], "N2": [0.09, -0.09]}, "list_of_orders": [{"order": "the ground state's order (spins opposed in all of the O2–O2 pairs at 2.98 Å, all of the O1–O1 pairs at 4.82 Å, none of the O1–O2 pairs at 5.71 Å and all of the O2–O2 pairs at 5.82 Å)", "energy_meV_per_magnetic_atom": -2.9}, {"order": "spins opposed in all of the O2–O2 pairs at 2.98 Å, none of the O1–O1 pairs at 4.82 Å, none of the O1–O2 pairs at 5.71 Å and all of the O2–O2 pairs at 5.82 Å", "energy_meV_per_magnetic_atom": -2.9}, {"order": "spins opposed in all of the O2–O2 pairs at 2.98 Å, none of the O1–O1 pairs at 4.82 Å, all of the O1–O2 pairs at 5.71 Å and all of the O2–O2 pairs at 5.82 Å", "energy_meV_per_magnetic_atom": -2.6}, {"order": "parallel spins", "energy_meV_per_magnetic_atom": 0}]}, "structure": {"cell": {"a": 7.452, "b": 7.993, "c": 11.232, "alpha": 87.16, "beta": 70.93, "gamma": 69.36}, "sites": [["C", "2i", 0.0131, 0.2332, 0.4287], ["C", "2i", 0.0973, 0.9605, 0.3087], ["C", "2i", 0.0964, 0.9831, 0.7033], ["C", "2i", 0.1522, 0.0663, 0.374], ["C", "2i", 0.1489, 0.0885, 0.7788], ["C", "2i", 0.1817, 0.7071, 0.5786], ["C", "2i", 0.2029, 0.3138, 0.8573], ["C", "2i", 0.2227, 0.4732, 0.8806], ["C", "2i", 0.2339, 0.173, 0.9351], ["C", "2i", 0.2345, 0.8157, 0.6429], ["C", "2i", 0.2754, 0.4853, 0.9871], ["C", "2i", 0.286, 0.1835, 0.041], ["C", "2i", 0.3062, 0.3438, 0.0656], ["H", "2i", 0.0547, 0.315, 0.4813], ["H", "2i", 0.1955, 0.5832, 0.8209], ["H", "2i", 0.303, 0.0172, 0.3814], ["H", "2i", 0.2914, 0.6082, 0.0096], ["H", "2i", 0.2915, 0.578, 0.5348], ["H", "2i", 0.31, 0.0723, 0.1001], ["H", "2i", 0.3473, 0.3591, 0.1474], ["O", "2i", 0.1161, 0.3506, 0.6702], ["O", "2i", 0.2137, 0.884, 0.9304], ["N", "2i", 0.1512, 0.258, 0.7601], ["N", "2i", 0.2, 0.0338, 0.8845], ["Cl", "2i", 0.2781, 0.7575, 0.2369], ["Cl", "2i", 0.4819, 0.743, 0.6449]], "relaxed_in": "r²SCAN+rVV10", "starting_structure": "a measured one from the Crystallography Open Database"}, "ground_state": {"method": "r²SCAN+rVV10", "program": "dft", "energy_above_hull_meV_per_atom": 460}, "notes_on_the_results": {"notes": ["By their coarse meshes of k-points, the list's energies can be several meV off.", "Its volume ends 7% smaller than in the measured structure from which it began. The calculation leaves out thermal and zero-point expansion.", "Spins are opposed in all of the O2–O2 pairs at 2.98 Å. The spins form alternating (012) layers, 1.8 to 2.4 Å apart.", "This is the lowest state found from 34 collinear starts. The list's distances and energies, per O, are from rougher runs with fewer k-points, on the structure relaxed from parallel spins. With the two compared states relaxed and with the full k-points, this state lies 3.5 meV per O below parallel spins. The list leaves out further states, from −2.6 up.", "Where a spin is spread over several atoms, as here, the gap in r²SCAN+rVV10 was typically about half of HSE06's in our tests."]}}